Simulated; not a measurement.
{"title": "Sc in place of Ga, by its depth in GaN(0001)-2×2 with Ga adatoms", "sort": "surface segregation", "process": "epitaxy on GaN from the vapour, or its doping, pretreatment or contamination", "equation": "Sc (deep) + Ga (shallow) → Sc (shallow) + Ga (deep)", "surface": "GaN(0001)-2×2 with Ga adatoms: the face that ends in Ga, with one adatom over a second-layer atom (the T4 site) and one rest atom in each 2×2 unit. It is clean.", "series": [{"series": "surface segregation, as the dopant changes (its sublattice: cation sites; crystal: GaN; face: (0001)-2×2 with metal adatoms; cover: none)", "what_changes": "the dopant", "here": "Sc"}, {"series": "surface segregation, as the crystal changes (dopant: Sc; its sublattice: cation sites; face: (0001)-2×2 with metal adatoms; cover: none)", "what_changes": "the crystal", "here": "GaN"}, {"series": "surface segregation, as the face changes (dopant: Sc; its sublattice: cation sites; crystal: GaN; cover: none)", "what_changes": "the face", "here": "(0001)-2×2 with metal adatoms"}], "method": {"slab": "The slab has 10 atomic layers, and was built at the bulk's r²SCAN+rVV10 lattice constants. Its lowest two layers are held, as is the underside's ending of H on three dangling bonds in four and BF₃ on the fourth. The top's reconstruction and cover were chosen, and weren't tested against others. The dopant was relaxed from the lattice's sites. No other form, such as an interstitial, was searched for. For this record DFT relaxed all but the 45 held atoms of the slab's 144 (Ga₆₂ScB₃N₆₀H₉F₉), in a periodic cell of 11.01 by 11.01 Å at 120° (1.05 nm²) that is 27.5 Å high.", "dft": "Plane-wave PAW DFT in our DFT code, with a cutoff of 570 eV (around which the plane waves fade out), a 2×2 mesh of k-points shifted from Γ by 0.5 and 0.5 of a step, Gaussian smearing of 0.02 eV and a dipole correction. Structures were converged on r²SCAN+rVV10's own forces, to 0.03 eV/Å unless a doubt says otherwise, by our optimiser, in which a learned potential only chooses the next point. Each energy is then a single point with a search for lower electronic states, magnetic ones included. The values in HSE06-D3(BJ), rev-vdW-DF2, RPBE and ωB97M-V are such single points on r²SCAN+rVV10's structures, and not those methods' own minima or saddles. RPBE has no dispersion term, so can put a state that dispersion binds, as it does a large adsorbed molecule, far too high.", "search": "Each slab was relaxed by DFT from the built lattice, with no search for rebuilt forms, so a lower form may exist."}, "known_errors": ["This sort of step missed our check against measurements. Against 6 measured segregation enthalpies on Si(001) and Ge(001), r²SCAN+rVV10 was off by 0.29 eV on average (53% of their mean size), and too low in 4. On the same structures the error was 0.30 eV (53%) in HSE06-D3(BJ), 0.26 eV (47%) in rev-vdW-DF2, 0.28 eV (51%) in RPBE. Of 9 differences over 0.3 eV between those cases, r²SCAN+rVV10 had the right sign in 8, and was off by 0.39 eV (72%) on average. The references are all one laboratory's, from growth that may not have reached equilibrium, and no compound was checked.", "On our structures, mostly of non-metals, VASP's single points repeated 133 of r²SCAN+rVV10's barriers to 0.008 eV on average (1% of their mean size), and 159 reaction energies to 0.012 eV (1%). A finer k-mesh moved such values by under 0.01 eV on average (under 1%), and by 0.17 eV at most.", "Segregation energies can depend more on the k-mesh than that average, where the dopant gives a carrier. A dopant can also give its carrier to the surface's own states, and its energy then needn't have levelled off by the deep reference's layer.", "Energies are electronic ones, extrapolated to no smearing, with no zero-point, thermal or entropy terms and no spin–orbit coupling. They hold for this slab and coverage, and the slab's size wasn't varied for this case."], "values": [{"quantity": "segregation energy to an adatom's place", "definition": "The neutral slab's energy with the Sc atom there, less that with it in the fifth atomic layer, so it's negative where the shallower site is favoured. There is one Sc atom to 105 Å² of the face, so neither state is the dilute bulk's. Where a layer has several such sites, the lowest counts.", "eV": {"r²SCAN+rVV10": 2.6, "HSE06-D3(BJ)": 2.74, "rev-vdW-DF2": 2.58, "RPBE": 2.55}, "agreement": "The slab's 3 methods with dispersion agree on the sign, and span 0.16 eV, or 6% of r²SCAN+rVV10's value. RPBE, without dispersion, has the same sign as r²SCAN+rVV10."}, {"quantity": "segregation energy to the top atomic layer (a site that bears an adatom)", "definition": "As for the value before, at this site.", "eV": {"r²SCAN+rVV10": 0.27, "HSE06-D3(BJ)": 0.36, "rev-vdW-DF2": 0.25, "RPBE": 0.25}, "agreement": "The slab's 3 methods with dispersion agree on the sign, and span 0.11 eV, or 41% of r²SCAN+rVV10's value. RPBE, without dispersion, has the same sign as r²SCAN+rVV10."}, {"quantity": "segregation energy to the top atomic layer (a threefold site)", "definition": "As for the value before, at this site.", "eV": {"r²SCAN+rVV10": -0.8, "HSE06-D3(BJ)": -0.67, "rev-vdW-DF2": -0.65, "RPBE": -0.67}, "agreement": "The slab's 3 methods with dispersion agree on the sign, and span 0.15 eV, or 19% of r²SCAN+rVV10's value. RPBE, without dispersion, has the same sign as r²SCAN+rVV10."}, {"quantity": "segregation energy to the third atomic layer", "definition": "As for the value before, at this site.", "eV": {"r²SCAN+rVV10": -0.08, "HSE06-D3(BJ)": -0.06, "rev-vdW-DF2": -0.11, "RPBE": -0.07}, "agreement": "The slab's 3 methods with dispersion agree on the sign, and span 0.05 eV. RPBE, without dispersion, has the same sign as r²SCAN+rVV10."}], "states": {"about": "All of these are r²SCAN+rVV10's, unless a key names another method. An atom's number is its place in the cell, and a bonded neighbour is any atom within about 1.3 times the sum of the covalent radii, which at a saddle can be a mere contact. A slab's gap and edges are those of the whole thin slab at its k-points, surface states and underside included, so they aren't the material's own. Those points omit Γ, so they can overstate even the slab's gap, and serve only to compare states. The dipole is the whole cell's, and is positive where its positive end is on top.", "each": [{"state": "Sc in an adatom's place", "formula": "Ga₆₂ScB₃N₆₀H₉F₉", "forms_relaxed_by_dft": 1, "bonded_neighbours_Å": {"Sc143": "Ga4 2.67, Ga1 2.67, Ga6 2.67"}, "bader_charges_e": {"Sc143": 1.21}, "gap_eV": {"r²SCAN+rVV10": 1.32, "HSE06-D3(BJ)": 1.79}, "band_edges_from_the_vacuum_eV": {"r²SCAN+rVV10": {"highest_filled": -3.92, "lowest_empty": -2.6}, "HSE06-D3(BJ)": {"highest_filled": -4.07, "lowest_empty": -2.28}}, "dipole_e_Å": 1.67, "positions_Å": "Ga1 3.67 0.01 19.19; Ga4 6.41 1.59 19.19; Ga6 3.67 3.17 19.19; Sc143 4.59 1.59 21.14"}, {"state": "Sc in the top atomic layer (a site that bears an adatom)", "formula": "Ga₆₂ScB₃N₆₀H₉F₉", "forms_relaxed_by_dft": 1, "bonded_neighbours_Å": {"Sc6": "N16 2.04, N17 2.06, N20 2.06, Ga143 2.72"}, "bader_charges_e": {"Sc6": 1.81}, "gap_eV": {"r²SCAN+rVV10": 0.78, "HSE06-D3(BJ)": 1.21}, "band_edges_from_the_vacuum_eV": {"r²SCAN+rVV10": {"highest_filled": -4.46, "lowest_empty": -3.68}, "HSE06-D3(BJ)": {"highest_filled": -4.53, "lowest_empty": -3.32}}, "dipole_e_Å": 1.07, "positions_Å": "Sc6 3.64 3.23 19.19; N16 4.57 1.62 18.33; N17 1.75 3.19 18.37; N20 4.61 4.85 18.37; Ga143 4.67 1.44 20.97"}, {"state": "Sc in the top atomic layer (a threefold site)", "formula": "Ga₆₂ScB₃N₆₀H₉F₉", "forms_relaxed_by_dft": 1, "bonded_neighbours_Å": {"Sc3": "N17 2.07, N13 2.07, N15 2.07"}, "bader_charges_e": {"Sc3": 1.88}, "gap_eV": {"r²SCAN+rVV10": 1.28, "HSE06-D3(BJ)": 1.76}, "band_edges_from_the_vacuum_eV": {"r²SCAN+rVV10": {"highest_filled": -4.83, "lowest_empty": -3.55}, "HSE06-D3(BJ)": {"highest_filled": -4.92, "lowest_empty": -3.16}}, "dipole_e_Å": 1.18, "positions_Å": "Sc3 0.92 1.59 19.28; N13 1.85 -0.02 18.37; N15 -0.94 1.59 18.37; N17 1.85 3.20 18.37"}, {"state": "Sc in the third atomic layer", "formula": "Ga₆₂ScB₃N₆₀H₉F₉", "forms_relaxed_by_dft": 2, "bonded_neighbours_Å": {"Sc28": "N16 1.97, N42 2.07, N40 2.07, N37 2.07"}, "bader_charges_e": {"Sc28": 1.88}, "gap_eV": {"r²SCAN+rVV10": 1.22, "HSE06-D3(BJ)": 1.7}, "band_edges_from_the_vacuum_eV": {"r²SCAN+rVV10": {"highest_filled": -4.98, "lowest_empty": -3.77}, "HSE06-D3(BJ)": {"highest_filled": -5.07, "lowest_empty": -3.38}}, "dipole_e_Å": 1.05, "positions_Å": "N16 4.59 1.59 18.33; Sc28 4.59 1.59 16.36; N37 3.60 -0.11 15.72; N40 6.55 1.59 15.72; N42 3.60 3.29 15.72"}, {"state": "Sc in the fifth atomic layer", "formula": "Ga₆₂ScB₃N₆₀H₉F₉", "forms_relaxed_by_dft": 2, "bonded_neighbours_Å": {"Sc51": "N65 2.06, N61 2.06, N63 2.06, N39 2.10"}, "bader_charges_e": {"Sc51": 1.9}, "gap_eV": {"r²SCAN+rVV10": 1.19, "HSE06-D3(BJ)": 1.69}, "band_edges_from_the_vacuum_eV": {"r²SCAN+rVV10": {"highest_filled": -4.9, "lowest_empty": -3.71}, "HSE06-D3(BJ)": {"highest_filled": -5.0, "lowest_empty": -3.31}}, "dipole_e_Å": 1.06, "positions_Å": "N39 0.92 1.59 15.97; Sc51 0.92 1.59 13.87; N61 1.88 -0.08 13.14; N63 -1.01 1.59 13.15; N65 1.88 3.25 13.15"}]}, "run_times": ["r²SCAN+rVV10 relaxation in our DFT code, with the learned potential PET-MAD choosing the steps, 7 runs (144 atoms): 123 to 630 s each on 16 vCPUs (AMD EPYC, AMD EPYC 9755, Intel Xeon).", "r²SCAN+rVV10 single point in our DFT code, with a search for lower electronic states, 7 runs (144 atoms): 317 to 666 s each on 16 vCPUs (AMD EPYC, AMD EPYC 9755, Intel Xeon 6975P-C).", "rev-vdW-DF2 single point in our DFT code, with a search for lower electronic states, 5 runs (144 atoms): 166 to 428 s each on 16 vCPUs (AMD EPYC, Intel Xeon, Intel Xeon 6975P-C).", "RPBE single point in our DFT code, with a search for lower electronic states, 5 runs (144 atoms): 142 to 881 s each on 16 vCPUs (AMD EPYC, Intel Xeon).", "HSE06-D3(BJ) single point in our DFT code, with a search for lower electronic states, 5 runs (144 atoms): 1,374 to 3,345 s each on 16 vCPUs (AMD EPYC, AMD EPYC 9755, Intel Xeon).", "a run of our DFT code that needed more memory, 3 runs (144 atoms): 1,567 to 3,416 s each on 16 vCPUs (AMD EPYC, Intel Xeon).", "ωB97M-V single point in our DFT code, with a search for lower electronic states, 3 runs (144 atoms): 3,756 to 5,584 s each on 32 vCPUs (AMD EPYC 9755, Intel Xeon)."]}